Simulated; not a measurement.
{"formula": "YCuO2", "space_group": "P6_3/mmc", "property": "Seebeck coefficient against doping and temperature", "of": {"carriers": "electrons"}, "method": {"name": "Boltzmann equation at a constant relaxation time, on HSE06's bands with spin–orbit coupling", "program": "The DFT code and BoltzTraP2 26.3.1", "known_error": "In our only tests with gaps over 1 eV in r²SCAN, on three oxides and TiCoSb, whose gaps reach 2.2 eV, it fell short of all 14 measured coefficients, typically by a third. Our tests had bands that were fitted to HSE06's levels at fewer k-points. Our checks add no k-points between the lines that a note describes, so a value can occasionally be off by several times what they show, above all where many bands cross near an edge, as in a supercell."}, "notes": ["Each mass is that of one parabolic band with as many electrons and the same conductivity or Seebeck coefficient.", "The values without an axis are for grains of all orientations side by side.", "While one sign of carrier conducts, the coefficient depends on how the relaxation time changes with energy, and not on its length. The second set of values has scattering in proportion to the density of states, which in doped crystals missed measurements by more, nearly always falling short, and sometimes had the wrong sign.", "Doping only moves the Fermi level in the static crystal's bands, which is crude at 10²¹ per cm³. Phonon drag and polarons are left out, and whether the crystal can be so doped or so heated isn't calculated.", "The remaining notes are on the crystal's structure and ground state.", "r²SCAN binds monovalent Cu in oxides too weakly against divalent Cu and the metal, by about 0.1 eV for each Cu atom in our test against measurement. So it makes Cu₂O unstable against CuO and Cu, though the real one is stable.", "r²SCAN puts Cu's and Ag's filled d levels too high, so such a compound's gap is typically 0.8 to 1.5 eV too narrow, and can close."], "caution": "Some of these results are doubtful; see the notes after them.", "values": {"net_doping_per_cm3": [1e+18, 1e+19, 1e+20, 1e+21], "seebeck_coefficient_microvolt_per_K": {"300 K": [-566, -368, -182, -54], "600 K": [-658, -460, -266, -105], "900 K": [-716, -518, -322, -147]}, "seebeck_coefficient_with_scattering_by_density_of_states_microvolt_per_K": {"300 K": [-518, -321, -139, null], "600 K": [-603, -405, -212, -51], "900 K": [-653, -454, -259, -81]}, "seebeck_coefficient_by_axis_microvolt_per_K": {"a": {"300 K": [-564, -367, -180, -50], "600 K": [-654, -456, -262, -97], "900 K": [-707, -509, -312, -134]}, "c": {"300 K": [-569, -372, -185, null], "600 K": [-669, -471, -278, null], "900 K": [-736, null, null, null]}}, "conductivity_over_relaxation_time_1e18_per_ohm_m_s": {"300 K": [0.036, 0.36, 3.5, 30], "600 K": [0.033, 0.33, 3.3, 29], "900 K": [0.03, 0.3, 2.9, 26]}, "conductivity_over_relaxation_time_by_axis_1e18_per_ohm_m_s": {"a": {"300 K": [0.038, 0.38, 3.8, 31], "600 K": [0.035, 0.35, 3.4, 29], "900 K": [0.03, 0.3, 3.0, 25]}, "c": {"300 K": [0.031, 0.31, 3.0, null], "600 K": [0.03, 0.3, 2.9, null], "900 K": [0.029, null, null, null]}}, "fermi_level_above_the_conduction_band_bottom_eV": {"300 K": [-0.1, -0.04, 0.03, 0.19], "600 K": [-0.27, -0.15, -0.02, 0.17], "900 K": [-0.46, -0.28, -0.09, 0.14]}, "conductivity_mass_in_electron_masses": {"300 K": [0.79, 0.79, 0.8, 0.93], "600 K": [0.85, 0.85, 0.86, 0.98], "900 K": [0.94, 0.95, 0.96, 1.1]}, "seebeck_mass_in_electron_masses": {"300 K": [1.8, 1.8, 1.8, 1.8], "600 K": [1.8, 1.8, 1.8, 1.9], "900 K": [1.9, 1.9, 1.9, 2.0]}, "highest_power_factor_over_relaxation_time_1e10_W_per_m_K2_s": {"300 K": 12, "600 K": 33, "900 K": 56}, "doping_at_that_power_factor_per_cm3": {"300 K": 2e+20, "600 K": 6e+20, "900 K": 1e+21}, "seebeck_coefficient_at_that_power_factor_microvolt_per_K": {"300 K": -136, "600 K": -138, "900 K": -147}, "gap_of_these_bands_eV": 3.93}, "structure": {"cell": {"a": 3.533, "c": 11.329}, "sites": [["Y", "2a", 0, 0, 0], ["Cu", "2c", "1/3", "2/3", 0.25], ["O", "4f", "1/3", "2/3", 0.0904]], "relaxed_in": "r²SCAN", "starting_structure": "a calculated one from the Materials Project"}, "ground_state": {"method": "r²SCAN", "program": "dft", "energy_above_hull_meV_per_atom": 20, "magnetic_order": "none"}, "notes_on_the_results": {"notes": ["HSE06's levels were calculated at every k-point. A rough fit to them, from r²SCAN's bands, served only to choose the first of those k-points.", "The bands have a gap of 3.93 eV, against a gap of 2.95 eV in r²SCAN with spin–orbit coupling.", "Within 0.3 eV of their bottom, the conduction bands have minima at M (3 valleys) and at Γ (one valley, 0.24 eV higher). Valleys with a barrier of under 15 meV between them count as one. Where two bands cross, the interpolation can make the crossing look like a valley.", "The sums count the calculated bands' states within 1.2 eV of the band edges, with BoltzTraP2's limit on the Fermi function's argument (fd._FD_XMAX) set to 60. For the second set, our script finds the mean squared velocity at each energy in bins of 0.005 meV, on up to eight randomly shifted k-meshes.", "BoltzTraP2 interpolated the bands from 270 k-points that symmetry leaves distinct, and misses further points near the edges by about 1 meV. The crystal's lattice planes lie up to 11.3 Å apart, so each k-point near a band edge was put on a line of 16 across the zone, at right angles to those planes. As a check, the sums were repeated with lines of half as many, and with a Fourier series that is smoother from one line to the next, each time with other random shifts. That changes the given tables of Seebeck coefficients and conductivities by 5% or less, with a coefficient's size taken as at least 86 μV/K and at most 500. Any that it changes by over 5%, or doesn't give, is null, as is an axis's coefficient wherever its conductivity is. So is any mass or power factor that rests on one, or itself changes by over 10%, or whose best doping isn't settled.", "The highest power factor is sought among the dopings of 10¹⁷ to 10²¹ per cm³ that give the coefficient the carriers' own sign, and leave the Fermi level within 0.5 eV of the gap. At 900 K it is still rising at one of those limits."]}, "run_times": {"this_property": ["r²SCAN+SOC single point with band energies, 3 runs (8 atoms, 98 k-points): from 15 s (bands at 28 k-points) to 19 s (bands at 98 k-points) on 16 vCPUs (AMD EPYC), summing to 51 s.", "r²SCAN+SOC single point with band energies (8 atoms, 98 k-points, bands at 10 k-points): 23 s on 4 vCPUs (AMD EPYC).", "Gaussian-process model of a hybrid's correction to the bands, 4 runs: 1 to 2 s each on 4 vCPUs, summing to 6 s.", "HSE06+SOC single point with band energies, 3 runs (8 atoms, 50 k-points, light settings): from 3.5 min (bands at 14 k-points) to 4.6 min (bands at 18 k-points) on 16 vCPUs (AMD EPYC), summing to 12 min.", "HSE06+SOC single point with band energies, 2 runs (8 atoms, 50 k-points, light settings): 3.6 min (bands at 143 k-points) and 4.3 min (bands at 159 k-points) on 16 vCPUs (Intel Xeon).", "BoltzTraP2, band interpolation and Boltzmann transport, 3 runs (8 atoms, 8 bands): from 26 s (150 irreducible k-points) to 35 s (270 irreducible k-points) on 4 vCPUs (Intel Xeon), summing to 87 s.", "BoltzTraP2, band interpolation and search for valleys (8 atoms, 8 bands, 127 irreducible k-points): 4 s on 4 vCPUs (Intel Xeon).", "Together these used 5.8 vCPU-hours."]}}